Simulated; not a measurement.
{"formula": "As2S3", "space_group": "P2_1/c", "property": "point defect", "of": {"defect": "F on S's site", "site": ["S", "4e", 0.0569, 0.7061, 0.1224]}, "method": {"name": "r²SCAN+rVV10 supercell at one k-point, searched from several starting structures in PBEsol, corrected for its size, and set against HSE06's band edges", "program": "VASP 6.6.1, with our DFT code for the band edges and the permittivity, and pydefect 0.10.1 for the correction", "known_error": "Twenty donors' levels were 0.15 eV from measured ones on average, but the seven deeper than 0.1 eV were 0.4 off and the worst 1.4; formation energies were 0.5 eV off for Schottky and Frenkel pairs, nearly all in halides, and a like calculation of neutral oxygen vacancies was 0.8 eV off."}, "notes": ["The remaining notes are on the crystal's structure and ground state.", "The gap in r²SCAN+rVV10 is typically 20 to 30% too narrow, by our tests."], "caution": "Some of these results are doubtful; see the notes after them.", "structure": {"cell": {"a": 4.28, "b": 9.634, "c": 12.196, "beta": 110.07}, "sites": [["As", "4e", 0.0992, 0.3075, 0.2342], ["As", "4e", 0.3762, 0.179, 0.0129], ["S", "4e", 0.0569, 0.7061, 0.1224], ["S", "4e", 0.1672, 0.1028, 0.1517], ["S", "4e", 0.3865, 0.6222, 0.9007]], "relaxed_in": "r²SCAN+rVV10", "starting_structure": "a measured one from the Crystallography Open Database"}, "values": {"host_band_gap_eV": 2.72, "stable_charges": [1, 0, -1], "transition_levels": [{"charges": "+1/0", "above_valence_band_eV": 1.3, "below_conduction_band_eV": 1.43}, {"charges": "0/-1", "above_valence_band_eV": 1.92, "below_conduction_band_eV": 0.8}], "formation_energy_with_fermi_level_at_valence_band_top_eV": {"+1": -0.11, "0": 1.19, "-1": 3.11}, "formation_energy_with_fermi_level_in_mid_gap_eV": 1.19, "growth_for_these_energies": {"favours_the_defect": "most", "chemical_potentials_from_elements_at_0_K_eV": {"F": -3.02, "S": -0.21}, "in_equilibrium_with": ["solid AsF₃ from the Materials Project", "solid As₄S₄ from the Materials Project"]}, "unpaired_electrons": {"+1": 0, "0": 1, "-1": 0}, "capture_of_a_carrier": {"charge_before": 1, "captures": "electron", "zero_phonon_line_eV": 1.42, "relaxation_energy_eV": 0.85, "mean_phonon_energy_meV": null, "huang_rhys_factor": null, "classical_barrier_to_nonradiative_capture_eV": null, "emission_peak_if_radiative_eV": 0.57, "emission_width_at_300_K_eV": 0.51}}, "ground_state": {"method": "r²SCAN+rVV10", "program": "our DFT code", "energy_above_hull_meV_per_atom": 0, "magnetic_order": "none"}, "notes_on_the_results": {"notes": ["Charges from +1 to −1 were calculated, in a supercell of 60 atoms whose images lie 9.6 Å apart. There, at one mean-value k-point, away from Γ, VASP relaxed eleven defect structures with PBEsol, and then, with r²SCAN+rVV10, the best at each charge that the defect held. A relaxation stops, often at its first step in the second functional, once it is predicted to gain under 4 meV more in the first or 8 meV in the second, and that gain is counted. One that runs out of steps may have up to 50 meV left. The size correction (after Kumagai and Oba) uses a static permittivity of 5.7 to 12.7 by axis. Of three sites it is on the one that is lowest at a charge of +1, by 0.24 and 0.32 eV in PBEsol. Its other charges were started only there, and on another site its levels may differ.", "Aligned by the mean electrostatic potential, HSE06's valence-band top lies 0.35 eV below r²SCAN+rVV10's, and its conduction-band bottom 0.29 eV above r²SCAN+rVV10's, whose gap is 2.09 eV with the supercell's settings. Unless it is said below, a deep level stays put while those edges move, so its depth changes by that edge's shift.", "At a charge of +1, it has 1 As at 1.81 Å, where S had 2 As at 2.30 Å, and lies 0.6 Å off the site. At a charge of 0, with one unpaired electron and 62% of the atoms' spin on one As, it has 1 As at 1.79 Å, where S had 2 As at 2.30 Å, and lies 1.0 Å off the site. At a charge of −1, it has 1 As at 1.79 Å, where S had 2 As at 2.30 Å, and lies 1.2 Å off the site.", "At a charge of +1 the defect can capture an electron from the conduction-band bottom, which frees 1.42 eV. The atoms then rearrange, by 10.0 amu^½ Å in mass-weighted distance, and give 0.85 eV to phonons, so the emission peaks at 0.57 eV. Of that relaxation, 0.05 eV is the correction for the cell's size, mostly for the ions' polarisation beyond it. The motion and its forces are only those within the cell. An atom moves by 1.5 Å or more, so that distance is too long if a like site lies nearer. By the forces that set off that motion, the phonons' mean energy is 21 meV, and so the Huang–Rhys factor is 41. That makes the band 0.31 eV wide at half its height in the cold, and 0.51 eV at 300 K. The two states' parabolas cross 0.09 eV up, which is the classical barrier to capture without light. Any error in HSE06's gap passes into these energies. One pair of parabolas doesn't describe so long a move, so the phonons' energy, the Huang–Rhys factor and the barrier can't be trusted. In our tests in GaN, this method's emission peaks were 0.15 to 0.9 eV too low.", "F₂ is taken as no richer than at 1000 K and 1 bar, and all else is at 0 K. With the Fermi level less than 0.11 eV above the valence-band top its energy is below zero, so it would form until it had pushed the Fermi level back.", "Only the nearest neighbours are listed, so longer bonds may be left out. HSE06 often makes so wide a gap too narrow, by a few tenths of an eV or, in the widest, by over 2 eV, so levels may lie further from one edge or both than is given, and one just inside the true gap may be missed. The edges' error also passes into the formation energies of charged states, and of those with a shallow or localised carrier."]}, "run_times": {"this_property": ["Our DFT code, r²SCAN single point (20 atoms, 20 k-points): 9 s on 4 vCPUs (AMD EPYC).", "Our DFT code, r²SCAN single point (20 atoms, 84 k-points): 10 s on 16 vCPUs (AMD EPYC).", "Our DFT code, r²SCAN single point with band energies, 4 runs (20 atoms): from 6 s (20 k-points, bands at 37 k-points) to 14 s (20 k-points, bands at 72 k-points) on 16 vCPUs (AMD EPYC), summing to 38 s.", "Our DFT code, HSE06 single point with band energies (20 atoms, 24 k-points, bands at 1 k-point): 3.0 min on 16 vCPUs (AMD EPYC).", "Our DFT code, r²SCAN DFPT Γ-point phonons, permittivity and Born charges with their ground state (20 atoms, 45 k-points, 45-point k-mesh for the density and further k-points of its own for the field's response): 2.1 min on 16 vCPUs (AMD EPYC).", "pydefect, finite-size charge corrections, 11 runs: 2 to 3 s each on 4 vCPUs (AMD EPYC), summing to 30 s.", "Its runs, timed or not, include those on the perfect crystal, and any on an element, but not those behind its hull of competing phases."]}}